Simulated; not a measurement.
{"formula": "ZnO", "space_group": "P6_3mc", "property": "relaxed structure and ground state", "method": {"name": "BEEF-vdW", "program": "VASP 6.6.1", "in_general": "The crystal is relaxed with density functional theory in VASP, a plane-wave PAW code, using BEEF-vdW, a nonlocal van der Waals functional that was trained on molecules, solids and surfaces, with spin. DFT starts from a learned potential's guess (PET-MAD or PET-OMat) where that lies near the starting structure, and from the starting structure too where the guess goes far. A few collinear magnetic orders are tried wherever a moment survives, and the relaxation keeps the starting symmetry unless such an order lowers it. All this is at 0 K, for perfectly ordered crystals, without zero-point energy, spin–orbit coupling or a Hubbard U. VASP gives the energies, forces and stresses, and our own optimiser moves the atoms and the cell, with the stress corrected for the finite cutoff."}, "structure": {"cell": {"a": 3.294, "c": 5.329}, "sites": [["Zn", "2b", "1/3", "2/3", 0], ["O", "2b", "1/3", "2/3", 0.3785]], "relaxed_in": "BEEF-vdW", "starting_structure": "a measured one from the Crystallography Open Database", "before_relaxation": {"space_group": "P6_3mc", "cell": {"a": 3.249, "c": 5.206}, "sites": [["Zn", "2b", "1/3", "2/3", 0], ["O", "2b", "1/3", "2/3", 0.379]]}}, "values": {"volume_Å3_per_atom": 12.52, "density_g_per_cm3": 5.4, "formation_energy_eV_per_atom": -1.459, "band_gap_eV": 0.89, "least_direct_gap_eV": 0.89, "magnetic_order": "none"}, "measured": ["Measured at 298 K: a = 3.249 Å and c = 5.206 Å (Schreyer et al., Journal of Applied Crystallography, 2014; COD 2300450). The relaxed volume is 5.2% larger. In the measured cell, the relaxed fractional coordinates put every atom within 0.01 Å of its measured place."], "notes_on_the_results": {"notes": ["Relaxed ZnO: space group P6_3mc, 4 atoms in the primitive cell, 12.52 Å³ per atom, 5.40 g/cm³", "Neighbours: Zn has 4 O (3 at 2.01 and 1 at 2.02 Å) [ZnO₄ tetrahedron]. O has 4 Zn (3 at 2.01 and 1 at 2.02 Å). The shortest Zn–Zn distance is 3.27 Å.", "Formation energy: −1.459 eV per atom, from hcp Zn (space group P6_3/mmc) and O₂ molecules.", "Magnetism: no moments survive from a start with parallel spins.", "Band gap (BEEF-vdW): 0.89 eV, direct, at Γ."]}, "run_times": {"this_calculation": ["VASP, BEEF-vdW single point, 3 runs (4 atoms): from 14 s (600 k-points) to 23 s (486 k-points) on 16 vCPUs (AMD EPYC), summing to 59 s.", "The learned potential PET-OMat, finite-difference Hessian to precondition DFT's relaxation (4 atoms): 8 s on 4 vCPUs (AMD EPYC).", "VASP, BEEF-vdW relaxation (4 atoms, 245 k-points, 3 steps): 57 s on 16 vCPUs (AMD EPYC).", "VASP, BEEF-vdW single point with band energies (4 atoms, 486 k-points, bands at 191 k-points): 41 s on 16 vCPUs (AMD EPYC).", "Together these used 42 vCPU-minutes."]}}